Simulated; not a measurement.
{"formula": "Mg5HgBr12", "space_group": "C2/m", "property": "Bader charges", "method": {"name": "r²SCAN+rVV10, with Bader's analysis of the density", "program": "our DFT code", "known_error": "In our tests on over 100 crystals, our DFT code's and VASP's mean charges of an element differed by 0.01 e in the median, and by about 0.3 e at most, in perchlorates, where our DFT code's match a calculation with all the electrons."}, "notes": ["Sites are numbered by element in the order of the structure's list, and are given only where an element's atoms differ by 0.05 e or more.", "A Bader charge is not an oxidation state: in a salt it's usually smaller, and in an alloy it also counts how the atoms share the space.", "Our own script averages the atoms' charges, and gives any maximum of the density on a bond between two like atoms of a non-metal or metalloid to those atoms.", "The values leave out spin–orbit coupling.", "The remaining notes are on the crystal's structure and ground state.", "The gap of a halide in r²SCAN+rVV10 is typically 25 to 35% too narrow, by our tests."], "structure": {"cell": {"a": 6.692, "b": 11.592, "c": 12.761, "beta": 79.93}, "sites": [["Mg", "2a", 0, 0, 0], ["Mg", "4g", 0, 0.3333, 0], ["Mg", "4h", 0, 0.1667, 0.5], ["Hg", "2d", 0, 0.5, 0.5], ["Br", "4i", 0.1094, 0, 0.6233], ["Br", "4i", 0.2942, 0, 0.1184], ["Br", "8j", 0.2063, 0.1665, 0.8817], ["Br", "8j", 0.1337, 0.3252, 0.6233]], "relaxed_in": "r²SCAN+rVV10", "starting_structure": "a calculated one from the Alexandria database"}, "values": {"mean_charges_e": {"Mg": 1.71, "Hg": 0.76, "Br": -0.78}, "charges_of_unlike_sites_e": {"Br1": -0.7, "Br2": -0.86, "Br3": -0.86, "Br4": -0.7}, "mean_basin_volumes_Å3": {"Mg": 5.9, "Hg": 20.5, "Br": 36.3}}, "ground_state": {"method": "r²SCAN+rVV10", "program": "our DFT code", "energy_above_hull_meV_per_atom": 10, "magnetic_order": "none"}, "run_times": {"this_property": ["Our DFT code, r²SCAN+rVV10 single point with Bader charges (18 atoms, 105 k-points): 10 s on 16 vCPUs (AMD EPYC)."]}}